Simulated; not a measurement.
{"formula": "Pb2MnO4", "space_group": "P-42_1c", "property": "a calculation that gave no result", "of": "each d shell's own U and V, and the gap and moments with them", "method": {"name": "linear response for U and V, starting from the crystal as relaxed in r²SCAN+U (U = 1.7 eV on Mn)", "program": "dft", "settings": {"element": "Mn"}, "in_general": "U, the repulsion within a d shell, and V, that with the ligands' p shells, come from their occupations' response to shifted levels, self-consistently in PBEsol, on the ground state's structure and magnetic order. A U belongs to its functional and orbitals, here the 2+ ions'. Gaps missed measured ones by 0.7 eV on average. A 3d oxide's valence top can be falsely O p, as in LiCoO₂. The DFT code calculates the states, their responses and each U and V. Our own scripts take means, gaps and orbitals' shares from its outputs, and the middle of any V that it gives only as a range."}, "notes": ["Its times may leave out other runs that it had begun."], "structure": {"cell": {"a": 12.909, "c": 5.135}, "sites": [["Pb", "8e", 0.0015, 0.3292, 0.2052], ["Pb", "8e", 0.0771, 0.124, 0.7551], ["Mn", "8e", 0.1969, 0.7735, 0.7629], ["O", "8e", 0.0614, 0.7746, 0.9006], ["O", "8e", 0.0862, 0.1889, 0.3444], ["O", "8e", 0.1443, 0.7228, 0.4357], ["O", "8e", 0.1733, 0.2579, 0.9227]], "relaxed_in": "r²SCAN+U (U = 1.7 eV on Mn)", "starting_structure": "a measured one from the Crystallography Open Database"}, "notes_on_the_results": {"notes": ["The calculation needed more memory than a run is given here."]}, "run_times": {"this_calculation": ["PBEsol+U+V self-consistent Hubbard parameters by DFPT with ground states and bands, out of memory (112 atoms, 3 k-points, 3-point q-mesh, spin-polarised): 2.1 h on 60 vCPUs (AMD EPYC)."]}}